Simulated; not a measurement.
{"title": "C in place of N, by its depth in GaN(0001)-2×2 with Ga adatoms", "sort": "surface segregation", "process": "epitaxy on GaN from the vapour, or its doping, pretreatment or contamination", "equation": "C (deep) + N (shallow) → C (shallow) + N (deep)", "surface": "GaN(0001)-2×2 with Ga adatoms: the face that ends in Ga, with one adatom over a second-layer atom (the T4 site) and one rest atom in each 2×2 unit. It is clean.", "series": [{"series": "surface segregation, as the dopant changes (its sublattice: anion sites; crystal: GaN; face: (0001)-2×2 with metal adatoms; cover: none)", "what_changes": "the dopant", "here": "C"}, {"series": "surface segregation, as the crystal changes (dopant: C; its sublattice: anion sites; face: (0001)-2×2 with metal adatoms; cover: none)", "what_changes": "the crystal", "here": "GaN"}, {"series": "surface segregation, as the face changes (dopant: C; its sublattice: anion sites; crystal: GaN; cover: none)", "what_changes": "the face", "here": "(0001)-2×2 with metal adatoms"}], "method": {"slab": "The slab has 10 atomic layers, and was built at the bulk's r²SCAN+rVV10 lattice constants. Its lowest two layers are held, as is the underside's ending of H on three dangling bonds in four and BF₃ on the fourth. The top's reconstruction and cover were chosen, and weren't tested against others. The dopant was relaxed from the lattice's sites. No other form, such as an interstitial, was searched for. For this record DFT relaxed all but the 45 held atoms of the slab's 144 (Ga₆₃B₃CH₉N₅₉F₉), in a periodic cell of 11.01 by 11.01 Å at 120° (1.05 nm²) that is 27.5 Å high.", "dft": "Plane-wave PAW DFT in our DFT code, with a cutoff of 570 eV (around which the plane waves fade out), a 2×2 mesh of k-points shifted from Γ by 0.5 and 0.5 of a step, Gaussian smearing of 0.02 eV and a dipole correction. Structures were converged on r²SCAN+rVV10's own forces, to 0.03 eV/Å unless a doubt says otherwise, by our optimiser, in which a learned potential only chooses the next point. Each energy is then a single point with a search for lower electronic states, magnetic ones included. The values in HSE06-D3(BJ), rev-vdW-DF2 and RPBE are such single points on r²SCAN+rVV10's structures, and not those methods' own minima or saddles. RPBE has no dispersion term, so can put a state that dispersion binds, as it does a large adsorbed molecule, far too high.", "search": "Each slab was relaxed by DFT from the built lattice, with no search for rebuilt forms, so a lower form may exist.", "warnings": "The optimiser's points go through the program's interface for dynamics, which can warn of a trajectory's energy whenever the search jumps to an unrelated structure. A real change of electronic state at a given structure shows against its single point, and is then listed as a doubt."}, "known_errors": ["This sort of step missed our check against measurements. Against 6 measured segregation enthalpies on Si(001) and Ge(001), r²SCAN+rVV10 was off by 0.29 eV on average (53% of their mean size), and too low in 4. On the same structures the error was 0.30 eV (53%) in HSE06-D3(BJ), 0.26 eV (47%) in rev-vdW-DF2, 0.28 eV (51%) in RPBE. Of 9 differences over 0.3 eV between those cases, r²SCAN+rVV10 had the right sign in 8, and was off by 0.39 eV (72%) on average. The references are all one laboratory's, from growth that may not have reached equilibrium, and no compound was checked.", "On our structures, mostly of non-metals, VASP's single points repeated 133 of r²SCAN+rVV10's barriers to 0.008 eV on average (1% of their mean size), and 159 reaction energies to 0.012 eV (1%). A finer k-mesh moved such values by under 0.01 eV on average (under 1%), and by 0.17 eV at most.", "Segregation energies can depend more on the k-mesh than that average, where the dopant gives a carrier. A dopant can also give its carrier to the surface's own states, and its energy then needn't have levelled off by the deep reference's layer.", "Energies are electronic ones, extrapolated to no smearing, with no zero-point, thermal or entropy terms and no spin–orbit coupling. They hold for this slab and coverage, and the slab's size wasn't varied for this case."], "doubts": ["This thin slab has an unscreened field from the crystal's polarisation, which a thick film lacks. It shifts a charged dopant's energy with depth, so these values aren't a thick film's.", "Some of these results are doubtful; see the notes after them."], "values": [{"quantity": "segregation energy to the second atomic layer", "definition": "The neutral slab's energy with the C atom there, less that with it in the sixth atomic layer, so it's negative where the shallower site is favoured. There is one C atom to 105 Å² of the face, so neither state is the dilute bulk's. Where a layer has several such sites, the lowest counts.", "eV": {"r²SCAN+rVV10": -0.62, "HSE06-D3(BJ)": -0.6, "rev-vdW-DF2": -0.63, "RPBE": -0.64}, "agreement": "The slab's 3 methods with dispersion agree on the sign, and span 0.03 eV, or 5% of r²SCAN+rVV10's value. RPBE, without dispersion, has the same sign as r²SCAN+rVV10."}, {"quantity": "segregation energy to the fourth atomic layer", "definition": "As for the value before, at this site.", "eV": {"r²SCAN+rVV10": -0.31, "HSE06-D3(BJ)": -0.32, "rev-vdW-DF2": -0.29, "RPBE": -0.29}, "agreement": "The slab's 3 methods with dispersion agree on the sign, and span 0.03 eV, or 10% of r²SCAN+rVV10's value. RPBE, without dispersion, has the same sign as r²SCAN+rVV10."}], "states": {"about": "All of these are r²SCAN+rVV10's, unless a key names another method. An atom's number is its place in the cell, and a bonded neighbour is any atom within about 1.3 times the sum of the covalent radii, which at a saddle can be a mere contact. Atoms' moments are Hirshfeld's. A slab's gap and edges are those of the whole thin slab at its k-points, surface states and underside included, so they aren't the material's own. Those points omit Γ, so they can overstate even the slab's gap, and serve only to compare states. The dipole is the whole cell's, and is positive where its positive end is on top.", "each": [{"state": "C in the second atomic layer", "formula": "Ga₆₃B₃CH₉N₅₉F₉", "forms_relaxed_by_dft": 2, "bonded_neighbours_Å": {"C17": "Ga3 1.90, Ga6 1.91, Ga7 1.96, Ga29 2.03"}, "bader_charges_e": {"C17": -1.57}, "moments_muB": {"cell": 1.0, "Ga143": 0.35, "Ga6": 0.2}, "gap_eV": {"r²SCAN+rVV10": 0.64, "HSE06-D3(BJ)": 1.04}, "band_edges_from_the_vacuum_eV": {"r²SCAN+rVV10": {"highest_filled": -4.63, "lowest_empty": -3.99}, "HSE06-D3(BJ)": {"highest_filled": -4.69, "lowest_empty": -3.66}}, "dipole_e_Å": 1.14, "positions_Å": "Ga3 0.89 1.58 18.76; Ga6 3.70 3.15 18.93; Ga7 0.87 4.80 19.14; C17 1.83 3.21 18.51; Ga29 1.83 3.20 16.48"}, {"state": "C in the fourth atomic layer", "formula": "Ga₆₃B₃CH₉N₅₉F₉", "forms_relaxed_by_dft": 2, "bonded_neighbours_Å": {"C39": "Ga29 1.94, Ga25 1.94, Ga27 1.95, Ga51 1.99"}, "bader_charges_e": {"C39": -1.72}, "moments_muB": {"cell": 1.0, "Ga143": 0.33, "Ga6": 0.25}, "gap_eV": {"r²SCAN+rVV10": 0.61, "HSE06-D3(BJ)": 1.04}, "band_edges_from_the_vacuum_eV": {"r²SCAN+rVV10": {"highest_filled": -4.74, "lowest_empty": -4.13}, "HSE06-D3(BJ)": {"highest_filled": -4.82, "lowest_empty": -3.78}}, "dipole_e_Å": 1.29, "positions_Å": "Ga25 1.84 -0.04 16.39; Ga27 -0.97 1.59 16.40; Ga29 1.84 3.21 16.38; C39 0.91 1.59 15.88; Ga51 0.91 1.59 13.89"}, {"state": "C in the sixth atomic layer", "formula": "Ga₆₃B₃CH₉N₅₉F₉", "forms_relaxed_by_dft": 2, "bonded_neighbours_Å": {"C65": "Ga54 1.92, Ga51 1.92, Ga55 1.92, Ga77 1.94"}, "bader_charges_e": {"C65": -1.69}, "moments_muB": {"cell": 1.0, "Ga143": 0.33, "Ga6": 0.25}, "gap_eV": {"r²SCAN+rVV10": 0.66, "HSE06-D3(BJ)": 1.09}, "band_edges_from_the_vacuum_eV": {"r²SCAN+rVV10": {"highest_filled": -4.77, "lowest_empty": -4.11}, "HSE06-D3(BJ)": {"highest_filled": -4.85, "lowest_empty": -3.76}}, "dipole_e_Å": 1.53, "positions_Å": "Ga51 0.92 1.60 13.81; Ga54 3.65 3.18 13.80; Ga55 0.93 4.76 13.79; C65 1.83 3.17 13.20; Ga77 1.83 3.17 11.26"}]}, "notes_on_the_results": {"doubts": ["In the deep reference the dopant's carrier lies mostly on atoms of the surface. So that is no neutral dopant in the bulk, and each value depends on the reference's depth, through the two charges' attraction."]}, "run_times": ["r²SCAN+rVV10 relaxation in our DFT code, with the learned potential PET-MAD choosing the steps, 6 runs (144 atoms): 857 to 2,048 s each on 16 vCPUs (AMD EPYC, Intel Xeon).", "r²SCAN+rVV10 single point in our DFT code, with a search for lower electronic states, 6 runs (144 atoms): 325 to 378 s each on 16 vCPUs (AMD EPYC).", "rev-vdW-DF2 single point in our DFT code, with a search for lower electronic states, 3 runs (144 atoms): 257 to 280 s each on 16 vCPUs (AMD EPYC).", "RPBE single point in our DFT code, with a search for lower electronic states, 3 runs (144 atoms): 245 to 305 s each on 16 vCPUs (AMD EPYC, Intel Xeon).", "HSE06-D3(BJ) single point in our DFT code, with a search for lower electronic states (144 atoms): 35 s on one H100.", "HSE06-D3(BJ) single point in our DFT code, with a search for lower electronic states, 2 runs (144 atoms): 32 to 34 s each on one H200."]}